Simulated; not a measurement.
{"formula": "Y5Ru2In", "space_group": "I4/mcm", "property": "Mössbauer parameters", "of": {"nucleus": "99Ru"}, "method": {"name": "r²SCAN", "program": "dft", "known_error": "In our tests its isomer shifts missed 11 measured ones by 0.06 mm/s on average, of a range of 1.9."}, "notes": ["The parameters are for atoms at rest. Velocities are for the γ ray of 89.4 keV. The coupling is eQVzz, for the excited level's tabulated quadrupole moment Q of +231 mb (Stone, IAEA, INDC(NDS)-0833, 2021).", "The hyperfine field rests on the calculated magnetic order, leaves out its orbital and dipolar parts, which can be as large, and isn't given as a value. In our tests on two oxides, with parallel spins, it was 0.9 and 2.9 times the measured one.", "The isomer shift is against Ru metal, from the density at the nucleus by a straight line that is fitted to the measured shifts of 11 sites. Four of those are complex ions, which we calculated in salts of our own choice. We haven't compared this nucleus's calculated couplings with measured ones.", "Spin–orbit coupling is left out, which can move the gradients at and beside In. In our tests it moved some heavy elements' by next to nothing, and Bi's in Bi₂Se₃ by over half.", "The gradients are those of the magnetic state, whose order, uneven filling of the orbitals or slight distortion can give a site a gradient or an asymmetry that the structure's symmetry forbids."], "caution": "The crystal's structure or ground state is in some doubt; see the notes after the results.", "structure": {"cell": {"a": 7.704, "c": 13.772}, "sites": [["Y", "4c", 0, 0, 0], ["Y", "16l", 0.1615, 0.6615, 0.1321], ["Ru", "8h", 0.3604, 0.8604, 0], ["In", "4a", 0, 0, 0.25]], "relaxed_in": "r²SCAN", "starting_structure": "a calculated one from the Alexandria database"}, "values": {"sites": {"Ru": {"isomer_shift_mm_per_s": 0.23, "quadrupole_coupling_mm_per_s": -0.48, "Vzz_1e21_V_per_m2": -6.22, "asymmetry": 0.13, "Vzz_axis": "at right angles to c (towards a neighbouring Ru)", "contact_hyperfine_field_T": null}}}, "ground_state": {"method": "r²SCAN", "program": "dft", "energy_above_hull_meV_per_atom": 2, "magnetic_order": "ferromagnetic", "kind_of_order_is_decided_in_this_method": false}, "notes_on_the_results": {"notes": ["At Ru the calculation gives a contact hyperfine field of −1.6 T, counted as positive along the crystal's net spin moment.", "By Löwdin's projections, Ru's d orbitals hold 7.63 electrons, and dxy + dx²−y² − (dxz + dyz)/2 − dz² is +0.07, with z along the axis of Vzz. These counts move charge from anions to cations, so they compare only between sites with like neighbours, and to about 0.03 electron. A positive imbalance makes Vzz more positive, but uneven p orbitals, which aren't counted, often outweigh it.", "The remaining notes are on the crystal's structure and ground state.", "DFT often gives a metal weak moments that the real one lacks, so this one's may not be real."]}, "run_times": {"this_property": ["r²SCAN single point with electric field gradients, 2 runs (16 atoms, spin-polarised): 63 s (245 k-points) and 89 s (600 k-points) on 16 vCPUs (AMD EPYC).", "r²SCAN single point (16 atoms, 245 k-points, spin-polarised): 57 s on 16 vCPUs (AMD EPYC).", "Together these used 56 vCPU-minutes."]}}